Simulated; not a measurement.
{"formula": "K3Ce3CdS8", "space_group": "C2/m", "property": "magnetic ground state among collinear orders", "method": {"name": "r²SCAN+rVV10", "program": "dft", "known_error": "On compounds of Ce, Yb and the actinides in our tests, it told rightly whether a magnet has a net moment or is an antiferromagnet in 29 of 41, and gave moments to 30 of 43 that have no magnetic order. Its competing phases and elements may have used any of our builds. Put on one zero, their energies agreed within 0.13 meV per atom in nine of ten, but about one magnetic run in fifty ended in another state."}, "notes": ["The moments are spins alone, and a site's is that within a sphere whose radius is about 0.4 of its atom's shortest bond.", "A label such as Ce1 counts that element's sites, in the structure's order.", "The polarisation is averaged over about 0.1 eV.", "r²SCAN leaves the 4f electron of trivalent Ce at the Fermi level, which can make an insulator a metal. A partly filled 4f shell has several states in r²SCAN, and a calculation can end in one that is up to 0.1 eV per atom above the lowest.", "r²SCAN+rVV10 can give a metal moments that are too large, or that the real one lacks, and can choose the wrong order.", "The moment on Ce is the spin alone, without the orbital moment, which opposes the spin and is usually larger."], "caution": "Some of these results are doubtful; see the notes after them.", "structure": {"cell": {"a": 14.03, "b": 8.041, "c": 7.544, "beta": 91.15}, "sites": [["K", "2a", 0, 0, 0], ["K", "4e", 0.25, 0.25, 0], ["Ce", "2d", 0, 0.5, 0.5], ["Ce", "4f", 0.25, 0.25, 0.5], ["Cd", "2c", 0, 0, 0.5], ["S", "4i", 0.1706, 0, 0.2926], ["S", "4i", 0.3333, 0, 0.7002], ["S", "8j", 0.0874, 0.2448, 0.6944]], "relaxed_in": "r²SCAN+rVV10", "starting_structure": "a calculated one from the Alexandria database"}, "values": {"magnetic_order": "ferromagnetic", "kind_of_order_is_decided_in_this_method": false, "net_moment_μB_per_formula_unit": 1.0, "magnetisation_T": 0.027, "site_moments_μB": {"Ce1": 0.58, "Ce2": 0.29}, "spin_polarisation_at_fermi_level_percent": 100, "whole_band_gap_of_the_insulating_spin_eV": 1.48, "list_of_orders": [{"order": "parallel spins", "energy_meV_per_magnetic_atom": 0}, {"order": "spins opposed in none of the Ce2–Ce2 pairs at 4.02 Å and all of the Ce1–Ce1 pairs at 7.54 Å", "energy_meV_per_magnetic_atom": 0.1}, {"order": "spins opposed in half of the Ce2–Ce2 pairs at 4.02 Å and none of the Ce1–Ce1 pairs at 7.54 Å", "energy_meV_per_magnetic_atom": 3.6}]}, "ground_state": {"method": "r²SCAN+rVV10", "program": "dft", "energy_above_hull_meV_per_atom": 84}, "notes_on_the_results": {"notes": ["By their coarse meshes of k-points, the list's energies can be several meV off.", "The magnetic order is undecided, since the lowest states are too close to rank with confidence. One of them has opposed spins and no net moment, and the values are for another.", "This is the lowest state found from eight collinear starts. The list's distances and energies, per magnetic atom, are from rougher runs with fewer k-points, on the structure relaxed from parallel spins. With the full k-points, and relaxed only where that promised a gain, the best other state lies 0.1 meV per magnetic atom higher. The list leaves out further states, from +3.7 up. The atoms that count as magnetic here are 1/3 of the Ce.", "The ground state's Fermi level lies less than 0.1 eV above a gap of about 0.8 eV, with 1 electron between them for every 15 atoms, and less than 0.1 eV below a gap of about 0.3 eV, with 2 holes between them for every 15 atoms. It is a half-metal, with its gap in the minority spin."]}}